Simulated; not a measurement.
{"formula": "Y2AgGa3", "space_group": "Fmmm", "property": "plasma frequency and Fermi velocity", "method": {"name": "r²SCAN", "program": "The DFT code and BoltzTraP2 26.3.1", "known_error": "In our tests on 28 metals, its plasma frequencies missed the measured ones by 13% in the median and were mostly too high, most of all in the magnets Fe and FeSn, at 1.7 and 2.6 times the measured."}, "notes": ["BoltzTraP2 interpolated the bands from 15007 irreducible k-points. The sums over the Fermi surface are at 300 K, without spin–orbit coupling. The plasma frequency is Drude's, unscreened. All electrons are taken to have one mean free path λ, which isn't calculated. Correlations that make electrons heavier are left out."], "structure": {"cell": {"a": 7.438, "b": 8.808, "c": 15.277}, "sites": [["Y", "8f", 0.25, 0.25, 0.25], ["Y", "8g", 0.2448, 0, 0], ["Ag", "8i", 0, 0, 0.1678], ["Ga", "8i", 0, 0, 0.3362], ["Ga", "16m", 0, 0.2459, 0.4176]], "relaxed_in": "r²SCAN", "starting_structure": "a calculated one from the Alexandria database"}, "values": {"plasma_frequency_eV": 3.84, "rms_fermi_velocity_1e5_m_per_s": 5.05, "resistivity_times_mean_free_path_1e-16_ohm_m2": 18.0, "lowest_plasma_frequency_eV": 3.6, "highest_plasma_frequency_eV": 4.19, "resistivity_times_mean_free_path_along_best_axis_1e-16_ohm_m2": 14.7, "resistivity_times_mean_free_path_along_worst_axis_1e-16_ohm_m2": 21.2}, "ground_state": {"method": "r²SCAN", "program": "dft", "energy_above_hull_meV_per_atom": 18, "magnetic_order": "none"}, "notes_on_the_results": {"notes": ["The plasma frequency is 4.19 eV along a, 3.70 along b and 3.60 along c, with a root mean square of 3.84. On their own k-mesh, these sums have 0.46 states per eV and atom at the Fermi level.", "The resistivity times λ is 14.7 × 10⁻¹⁶ Ω m² along a, 19.4 along b and 21.2 along c, with a harmonic mean of 18.0."]}, "run_times": {"this_property": ["r²SCAN single point with band energies, 25 runs (12 atoms, 189 k-points): from 10 s (bands at 60 k-points) to 3.3 min (bands at 1,667 k-points) on 16 vCPUs, summing to 21 min.", "BoltzTraP2, band interpolation and Boltzmann transport, 5 runs (12 atoms): from 4 s (6 bands, 60 irreducible k-points) to 36 s (7 bands, 2,552 irreducible k-points) on 4 vCPUs (Intel Xeon), summing to 59 s.", "BoltzTraP2, band interpolation and Boltzmann transport, 2 runs (12 atoms, 7 bands): 2.7 min (6,906 irreducible k-points) and 16 min (15,007 irreducible k-points) on 32 vCPUs.", "Together these used 16 vCPU-hours."]}}